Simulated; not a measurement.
{"formula": "Mg2ZrO4", "space_group": "C2/m", "property": "band gap", "method": {"name": "HSE06, without phonons or spin–orbit coupling, but for the values that name the coupling", "program": "dft"}, "structure": {"cell": {"a": 10.951, "b": 3.334, "c": 5.15, "beta": 106.15}, "sites": [["Mg", "4i", 0.3546, 0, 0.4812], ["Zr", "2a", 0, 0, 0], ["O", "4i", 0.1634, 0, 0.3231], ["O", "4i", 0.4485, 0, 0.2081]], "relaxed_in": "r²SCAN", "starting_structure": "a calculated one from the Alexandria database"}, "values": {"band_gap_eV": 5.56, "gap_type": "direct", "valence_top_at": "Γ", "conduction_bottom_at": "Γ", "least_direct_gap_eV": 5.56, "band_gap_with_spin_orbit_eV": 5.56}, "ground_state": {"method": "r²SCAN", "program": "dft", "energy_above_hull_meV_per_atom": 97, "band_gap_eV": 4.48, "magnetic_order": "none"}, "notes_on_the_results": {"notes": ["Spin–orbit coupling doesn't change the gap in r²SCAN on this structure, and so is taken not to change HSE06's."], "on_the_method": {"known_error": "In our tests on crystals other than halides to which it gave 4 to 6 eV, HSE06 missed 14 measured band gaps by 0.4 eV on average, nearly always too narrow, and 28 edges of absorption by as much, either way."}}, "run_times": {"this_property": ["HSE06 single point with band energies (7 atoms, 72 k-points, bands at 5 k-points): 9 s on 16 vCPUs (Intel Xeon).", "r²SCAN+SOC single point with band energies (7 atoms, 120 k-points, with a search for the band edges over many further k-points): 6 s on 16 vCPUs (AMD EPYC).", "Together these used 4.0 vCPU-minutes.", "Of these, the runs added for a study of the band edges with spin–orbit coupling (methods run: r²SCAN+SOC) used 96 vCPU-seconds.", "A calculation may also rest on runs that weren't added for it."]}}